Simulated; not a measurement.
{"material": "CuZn(110) on PtSi(210) (MnP structure)", "family": "metal films on silicides and a germanide", "design": {"metal": "CuZn(110)", "substrate": "PtSi(210)"}, "interface": "CuZn(110) on PtSi(210) (MnP structure)", "metal_structure": "caesium chloride", "model": "A clean film on a clean face, at 0 K. It is strained to a common cell with at least six of its atoms to a layer, and never to a smaller one or a multiple of that, even where the two lattices match, so it usually meets the face at many different sites. The work of adhesion is the work to part them, or twice the metal's surface energy if that is less. The contact angle follows from it by the Young–Dupré equation.", "method": "r²SCAN+rVV10 with PAW at 450 eV, in the DFT code. The learned potential PET-MAD searched for the face's reconstruction and the film's placing, and DFT relaxed the lowest that it found, with the ceramic's lower half held and the film's outer layers rigid. There is no dipole correction. Each material's crystal and surface energy, and an insulator's band edges, were calculated once beforehand, and aren't among this design's timed runs.", "check_against_measurements": {"summary": "No measurement of wetting was found for these crystals, so the values are unchecked. On insulating oxides and halides, the same method's changes were 0.73 J/m² off, against 0.84 for predicting none.", "properties": {}}, "warnings": ["The film is perfectly ordered, and none of its elements is let gather at a face. Its contact angle is only formal."], "work_of_adhesion_J_per_m2": 2.45, "work_to_part_J_per_m2": 2.45, "work_to_part_before_sides_relax_J_per_m2": 2.97, "work_to_part_by_PET_MAD_J_per_m2": 1.92, "given_back_as_sides_relax_J_per_m2": {"film": 0.39, "ceramic": 0.13}, "contact_angle_degrees": 59, "metal_surface_energy_J_per_m2": 1.61, "ceramic_surface_energy_mean_of_both_faces_J_per_m2": 1.63, "first_layer_above_highest_ceramic_atom_angstrom": 1.58, "first_layer_to_nearest_ceramic_atom": {"Cu–Si": {"least_angstrom": 2.26, "mean_angstrom": 2.69, "film_atoms": 9, "film_atoms_near_the_least": 6, "near_means_within_angstrom": 0.35}, "Cu–Pt": {"least_angstrom": 2.53, "mean_angstrom": 2.74, "film_atoms": 9, "film_atoms_near_the_least": 8, "near_means_within_angstrom": 0.35}, "Zn–Si": {"least_angstrom": 2.48, "mean_angstrom": 2.64, "film_atoms": 9, "film_atoms_near_the_least": 7, "near_means_within_angstrom": 0.35}, "Zn–Pt": {"least_angstrom": 2.54, "mean_angstrom": 2.73, "film_atoms": 9, "film_atoms_near_the_least": 8, "near_means_within_angstrom": 0.35}}, "in_the_top_angstrom_of_a_cell_of_the_bare_face": "2 Si and 2 Pt", "area_angstrom2": 108.2, "film_principal_strains": [0.046, -0.0375], "angle_as_laid_between_film_shortest_in_plane_bond_and_face_shortest_repeat_degrees": 37.5, "k_mesh": [3, 2, 1], "crystals": ["PtSi is indexed in Pnma, with a = 5.602 Å, b = 3.598 Å, c = 5.934 Å, as DFT relaxed it. It started from the Crystallography Open Database's entry 2106969, which PET-MAD relaxed first.", "CuZn is indexed in Pm-3m, with a = 2.906 Å, as DFT relaxed it. It started from the Crystallography Open Database's entry 9008814, which PET-MAD relaxed first."], "structure_relaxed_by_PET_MAD": {"cell_angstrom": [[-9.12, 0.0, 0.0], [0.0, -11.868, 0.0], [0.0, 0.0, 27.19]], "elements": ["Si", "Si", "Si", "Si", "Pt", "Pt", "Pt", "Pt", "Pt", "Pt", "Pt", "Pt", "Si", "Si", "Si", "Si", "Si", "Si", "Si", "Si", "Pt", "Pt", "Pt", "Pt", "Pt", "Pt", "Pt", "Pt", "Si", "Si", "Si", "Si", "Si", "Si", "Si", "Si", "Pt", "Pt", "Pt", "Pt", "Pt", "Pt", "Pt", "Pt", "Si", "Si", "Si", "Si", "Si", "Si", "Si", "Si", "Pt", "Pt", "Pt", "Pt", "Pt", "Pt", "Pt", "Pt", "Si", "Si", "Si", "Si", "Zn", "Zn", "Zn", "Zn", "Zn", "Zn", "Zn", "Zn", "Zn", "Cu", "Cu", "Cu", "Cu", "Cu", "Cu", "Cu", "Cu", "Cu", "Zn", "Zn", "Zn", "Zn", "Zn", "Zn", "Zn", "Zn", "Zn", "Cu", "Cu", "Cu", "Cu", "Cu", "Cu", "Cu", "Cu", "Cu", "Zn", "Zn", "Zn", "Zn", "Zn", "Zn", "Zn", "Zn", "Zn", "Cu", "Cu", "Cu", "Cu", "Cu", "Cu", "Cu", "Cu", "Cu", "Zn", "Zn", "Zn", "Zn", "Zn", "Zn", "Zn", "Zn", "Zn", "Cu", "Cu", "Cu", "Cu", "Cu", "Cu", "Cu", "Cu", "Cu"], "positions_angstrom": [[-1.328, -2.23, 5.5], [-1.328, -8.164, 5.5], [-5.888, -0.741, 5.501], [-5.888, -6.675, 5.501], [-3.506, -1.153, 5.881], [-3.506, -7.087, 5.881], [-8.067, -1.817, 5.883], [-8.067, -7.752, 5.883], [-4.966, -4.889, 6.846], [-4.966, -10.823, 6.846], [-0.406, -4.015, 6.846], [-0.406, -9.949, 6.846], [-2.42, -5.294, 6.981], [-2.42, -11.229, 6.981], [-6.98, -3.608, 6.982], [-6.98, -9.543, 6.982], [-8.96, -0.367, 7.447], [-8.96, -6.301, 7.447], [-4.399, -2.604, 7.444], [-4.399, -8.538, 7.444], [-6.331, -1.231, 8.015], [-6.331, -7.165, 8.015], [-1.772, -1.738, 8.015], [-1.772, -7.672, 8.015], [-7.828, -4.789, 8.986], [-7.828, -10.723, 8.986], [-3.268, -4.112, 8.986], [-3.268, -10.047, 8.986], [-5.278, -5.445, 9.333], [-5.278, -11.379, 9.333], [-0.718, -3.456, 9.333], [-0.718, -9.39, 9.333], [-7.184, -2.51, 9.819], [-7.203, -8.462, 9.764], [-2.626, -0.458, 9.816], [-2.618, -6.358, 9.801], [-0.057, -1.156, 10.175], [-0.09, -7.07, 10.099], [-4.591, -1.811, 10.189], [-4.6, -7.744, 10.106], [-1.554, -4.707, 11.204], [-1.506, -10.698, 11.175], [-6.045, -4.136, 11.181], [-6.094, -10.094, 11.143], [-8.101, -5.452, 11.588], [-8.081, -11.457, 11.709], [-3.542, -3.381, 11.784], [-3.536, -9.35, 11.611], [-5.469, -0.545, 12.071], [-5.48, -6.481, 11.979], [-0.934, -2.382, 12.089], [-0.925, -8.341, 11.99], [-2.947, -1.117, 12.464], [-2.921, -7.092, 12.275], [-7.443, -1.836, 12.375], [-7.503, -7.715, 12.152], [-4.404, -4.937, 13.424], [-4.485, -10.662, 13.358], [-8.965, -4.093, 13.356], [-8.928, -9.927, 13.353], [-1.812, -5.527, 13.716], [-2.018, -11.072, 13.596], [-6.475, -3.645, 13.675], [-6.53, -9.355, 13.576], [-5.584, -4.962, 15.696], [-1.301, -3.257, 15.416], [-6.497, -1.618, 15.099], [-3.866, -7.27, 15.18], [0.029, -5.934, 15.434], [-3.117, -9.727, 15.47], [-8.24, -8.408, 15.474], [-2.459, -12.814, 15.322], [-7.406, -11.077, 15.364], [-7.833, -3.759, 15.646], [-4.178, -2.762, 15.199], [0.17, -1.246, 15.548], [-6.178, -7.058, 14.348], [-2.984, -5.019, 15.656], [-5.543, -9.205, 15.627], [-1.392, -7.877, 14.474], [-4.813, -11.816, 15.632], [-0.835, -10.723, 15.588], [-7.229, -5.187, 17.579], [-3.17, -3.709, 17.602], [-8.22, -2.479, 17.64], [-6.204, -7.633, 17.405], [-2.058, -6.539, 17.429], [-5.102, -10.452, 17.659], [-1.164, -9.094, 17.468], [-4.124, -1.275, 17.52], [-0.003, -11.704, 17.634], [-5.757, -3.142, 17.424], [-1.538, -1.814, 17.512], [-6.633, -12.408, 17.432], [-4.467, -5.833, 17.635], [-0.604, -4.509, 17.528], [-3.721, -8.398, 17.484], [0.402, -7.156, 17.581], [-2.558, -11.167, 17.485], [-7.593, -9.708, 17.549], [-5.435, -4.601, 19.635], [-1.381, -3.282, 19.635], [-6.448, -1.963, 19.635], [-4.421, -7.238, 19.635], [-0.368, -5.92, 19.635], [-3.408, -9.876, 19.635], [-8.475, -8.557, 19.635], [-2.395, -12.513, 19.635], [-7.462, -11.194, 19.635], [-7.968, -3.941, 19.635], [-3.915, -2.623, 19.635], [0.139, -1.304, 19.635], [-6.955, -6.579, 19.635], [-2.901, -5.26, 19.635], [-5.941, -9.216, 19.635], [-1.888, -7.898, 19.635], [-4.928, -11.854, 19.635], [-0.875, -10.535, 19.635], [-7.461, -5.26, 21.69], [-3.408, -3.942, 21.69], [-8.475, -2.623, 21.69], [-6.448, -7.898, 21.69], [-2.395, -6.579, 21.69], [-5.435, -10.535, 21.69], [-1.381, -9.216, 21.69], [-4.421, -1.304, 21.69], [-0.368, -11.854, 21.69], [-5.942, -3.282, 21.69], [-1.888, -1.963, 21.69], [-6.955, -12.513, 21.69], [-4.928, -5.92, 21.69], [-0.875, -4.601, 21.69], [-3.915, -8.557, 21.69], [0.139, -7.238, 21.69], [-2.901, -11.194, 21.69], [-7.968, -9.876, 21.69]]}, "structure_relaxed_by_DFT": {"cell_angstrom": [[-9.12, 0.0, 0.0], [0.0, -11.868, 0.0], [0.0, 0.0, 27.19]], "elements": ["Si", "Si", "Si", "Si", "Pt", "Pt", "Pt", "Pt", "Pt", "Pt", "Pt", "Pt", "Si", "Si", "Si", "Si", "Si", "Si", "Si", "Si", "Pt", "Pt", "Pt", "Pt", "Pt", "Pt", "Pt", "Pt", "Si", "Si", "Si", "Si", "Si", "Si", "Si", "Si", "Pt", "Pt", "Pt", "Pt", "Pt", "Pt", "Pt", "Pt", "Si", "Si", "Si", "Si", "Si", "Si", "Si", "Si", "Pt", "Pt", "Pt", "Pt", "Pt", "Pt", "Pt", "Pt", "Si", "Si", "Si", "Si", "Zn", "Zn", "Zn", "Zn", "Zn", "Zn", "Zn", "Zn", "Zn", "Cu", "Cu", "Cu", "Cu", "Cu", "Cu", "Cu", "Cu", "Cu", "Zn", "Zn", "Zn", "Zn", "Zn", "Zn", "Zn", "Zn", "Zn", "Cu", "Cu", "Cu", "Cu", "Cu", "Cu", "Cu", "Cu", "Cu", "Zn", "Zn", "Zn", "Zn", "Zn", "Zn", "Zn", "Zn", "Zn", "Cu", "Cu", "Cu", "Cu", "Cu", "Cu", "Cu", "Cu", "Cu", "Zn", "Zn", "Zn", "Zn", "Zn", "Zn", "Zn", "Zn", "Zn", "Cu", "Cu", "Cu", "Cu", "Cu", "Cu", "Cu", "Cu", "Cu"], "positions_angstrom": [[-1.328, -2.23, 5.5], [-1.328, -8.164, 5.5], [-5.888, -0.741, 5.501], [-5.888, -6.675, 5.501], [-3.506, -1.153, 5.881], [-3.506, -7.087, 5.881], [-8.067, -1.817, 5.883], [-8.067, -7.752, 5.883], [-4.966, -4.889, 6.846], [-4.966, -10.823, 6.846], [-0.406, -4.015, 6.846], [-0.406, -9.949, 6.846], [-2.42, -5.294, 6.981], [-2.42, -11.229, 6.981], [-6.98, -3.608, 6.982], [-6.98, -9.543, 6.982], [-8.96, -0.367, 7.447], [-8.96, -6.301, 7.447], [-4.399, -2.604, 7.444], [-4.399, -8.538, 7.444], [-6.331, -1.231, 8.015], [-6.331, -7.165, 8.015], [-1.772, -1.738, 8.015], [-1.772, -7.672, 8.015], [-7.828, -4.789, 8.986], [-7.828, -10.723, 8.986], [-3.268, -4.112, 8.986], [-3.268, -10.047, 8.986], [-5.278, -5.445, 9.333], [-5.278, -11.379, 9.333], [-0.718, -3.456, 9.333], [-0.718, -9.39, 9.333], [-7.227, -2.498, 9.801], [-7.249, -8.451, 9.748], [-2.668, -0.461, 9.794], [-2.664, -6.367, 9.786], [-0.092, -1.173, 10.196], [-0.12, -7.07, 10.101], [-4.618, -1.796, 10.205], [-4.626, -7.744, 10.108], [-1.608, -4.702, 11.174], [-1.543, -10.714, 11.149], [-6.094, -4.124, 11.15], [-6.148, -10.095, 11.108], [-8.135, -5.453, 11.54], [-8.119, -11.447, 11.672], [-3.579, -3.377, 11.735], [-3.561, -9.35, 11.56], [-5.522, -0.553, 12.104], [-5.528, -6.489, 11.965], [-0.998, -2.369, 12.122], [-0.971, -8.326, 11.996], [-3.0, -1.127, 12.521], [-2.955, -7.093, 12.28], [-7.509, -1.822, 12.406], [-7.543, -7.716, 12.149], [-4.438, -4.93, 13.347], [-4.535, -10.623, 13.298], [-9.002, -4.114, 13.295], [-8.97, -9.922, 13.303], [-1.856, -5.5, 13.681], [-2.078, -11.027, 13.546], [-6.53, -3.673, 13.616], [-6.587, -9.385, 13.529], [-5.607, -4.951, 15.604], [-1.329, -3.272, 15.348], [-6.498, -1.643, 15.036], [-3.948, -7.239, 15.108], [0.07, -5.935, 15.306], [-3.162, -9.71, 15.396], [-8.282, -8.447, 15.393], [-2.457, -12.805, 15.238], [-7.442, -11.093, 15.296], [-7.863, -3.759, 15.559], [-4.168, -2.727, 15.013], [0.17, -1.288, 15.405], [-6.287, -7.059, 14.346], [-3.035, -5.005, 15.571], [-5.588, -9.216, 15.551], [-1.47, -7.837, 14.512], [-4.835, -11.813, 15.514], [-0.873, -10.734, 15.505], [-7.254, -5.177, 17.486], [-3.172, -3.69, 17.492], [-8.233, -2.47, 17.531], [-6.246, -7.6, 17.245], [-2.086, -6.542, 17.288], [-5.107, -10.454, 17.548], [-1.195, -9.094, 17.351], [-4.142, -1.274, 17.391], [-0.005, -11.702, 17.512], [-5.774, -3.121, 17.28], [-1.537, -1.797, 17.396], [-6.638, -12.408, 17.328], [-4.495, -5.809, 17.531], [-0.628, -4.516, 17.413], [-3.76, -8.377, 17.381], [0.36, -7.15, 17.46], [-2.582, -11.18, 17.375], [-7.599, -9.705, 17.454], [-5.454, -4.592, 19.506], [-1.4, -3.273, 19.506], [-6.467, -1.955, 19.506], [-4.441, -7.23, 19.506], [-0.387, -5.911, 19.506], [-3.427, -9.867, 19.506], [-8.494, -8.548, 19.506], [-2.414, -12.504, 19.506], [-7.481, -11.186, 19.506], [-7.987, -3.933, 19.506], [-3.934, -2.614, 19.506], [0.12, -1.295, 19.506], [-6.974, -6.57, 19.506], [-2.921, -5.251, 19.506], [-5.961, -9.207, 19.506], [-1.907, -7.889, 19.506], [-4.947, -11.845, 19.506], [-0.894, -10.526, 19.506], [-7.481, -5.251, 21.561], [-3.427, -3.933, 21.561], [-8.494, -2.614, 21.561], [-6.467, -7.889, 21.561], [-2.414, -6.57, 21.561], [-5.454, -10.526, 21.561], [-1.4, -9.208, 21.561], [-4.441, -1.295, 21.561], [-0.387, -11.845, 21.561], [-5.961, -3.273, 21.561], [-1.907, -1.955, 21.561], [-6.974, -12.504, 21.561], [-4.947, -5.911, 21.561], [-0.894, -4.592, 21.561], [-3.934, -8.548, 21.561], [0.12, -7.229, 21.561], [-2.921, -11.186, 21.561], [-7.987, -9.867, 21.561]]}, "run_times": ["search of a film's placings with PET-MAD (136 atoms): 215 s on 16 vCPUs (AMD EPYC).", "r²SCAN+rVV10 relaxation of a slab, 5 runs (64 to 136 atoms): 62 to 1,018 s each on 16 vCPUs (AMD EPYC, Intel Xeon)."]}